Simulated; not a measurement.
{"formula": "Ti2Ni2AlBi", "space_group": "I-42d", "property": "point defect", "of": {"defect": "N on Bi's site"}, "method": {"name": "HSE06 supercell at one k-point, with the atoms held where r²SCAN left them after a search in PBEsol, and corrected for its size", "program": "VASP 6.6.1, with our DFT code for the band gap and the permittivities, our DFT code for the step to the valence-band top, and pydefect 0.10.1 for the correction", "known_error": "This sort of defect wasn't checked systematically, but donors' levels deeper than 0.1 eV were 0.3 eV from measured ones on average, and anion vacancies' 0.5 eV. Any check of this hybrid's levels against measurement, here or in the notes, used r²SCAN's step from the supercell's highest filled level to the valence-band top. None was repeated with the hybrid's own step, which is used here. That step is calculated in our DFT code, and is taken to be the same in VASP."}, "notes": ["Each charge's spin was chosen at a k-point that splits degenerate levels, and in PBEsol unless another came close there, so a higher one may be the true one. An electron that might trap itself beside it wasn't sought. Only the nearest neighbours are listed, so longer bonds may be left out.", "The remaining notes are on the crystal's structure and ground state.", "Without spin–orbit coupling, the gap in r²SCAN of a compound of Pb, Bi or Po can be far wider than the real one, as it is in PbTe and Bi₂Te₃."], "caution": "Some of these results are doubtful; see the notes after them.", "structure": {"cell": {"a": 5.872, "c": 11.739}, "sites": [["Ti", "8c", 0, 0, 0.2409], ["Ni", "8d", 0.2318, 0.25, 0.125], ["Al", "4a", 0, 0, 0], ["Bi", "4b", 0, 0, 0.5]], "relaxed_in": "r²SCAN", "starting_structure": "a calculated one from the Open Quantum Materials Database"}, "values": {"host_band_gap_eV": 0.66, "stable_charges": [0, -1], "further_charges_may_be_stable": true, "transition_levels": [{"charges": "0/-1", "above_valence_band_eV": 0.32, "below_conduction_band_eV": 0.34}]}, "ground_state": {"method": "r²SCAN", "program": "our DFT code", "energy_above_hull_meV_per_atom": 49, "magnetic_order": "none"}, "notes_on_the_results": {"notes": ["Charges from +2 to −4 were calculated, in a supercell of 60 atoms whose images lie 11.0 Å apart. There, at one mean-value k-point, away from Γ, VASP relaxed 28 defect structures with PBEsol, and then, with r²SCAN, the best at each charge that the defect held. A relaxation stops, often at its first step in the second functional, once it is predicted to gain under 4 meV more in the first or 8 meV in the second, and that gain is counted. One that runs out of steps may have up to 50 meV left. The size correction (after Kumagai and Oba) uses a static permittivity of 30.", "VASP then ran HSE06 on five of the defect's structures and on the perfect cell, with the atoms held. Those are the states that were stable in r²SCAN or might become so, and the hybrid hasn't tested any other charge. The valence-band top is the perfect cell's highest level, moved by HSE06's own step from its k-point to the true top, and the gap of 0.7 eV is HSE06's by our DFT code. These values leave out spin–orbit coupling, which hardly changes the ground state's gap. The step from the perfect cell's highest filled level to the valence-band top is 0.19 eV, by two HSE06 runs in our DFT code on r²SCAN's structures: the perfect supercell at its one k-point, and the crystal's own cell on a k-mesh. Having only one k-point shifts that level, usually downwards through the exact exchange, and counting the step from it cancels that error.", "A charge of −2 or −3 isn't counted, since its last carriers may belong to the host, and stay near the defect only in so small a cell. But it may be a real state of the defect.", "As the Fermi level rises through the gap, the defect's charge seems to go from 0 to −1, then −2, then −3. (0/−1) lies 0.32 eV above the valence-band top and 0.34 eV below the conduction-band bottom. (−1/−2) isn't settled, and came out 0.62 eV above the valence-band top and 0.05 eV below the conduction-band bottom. (−2/−3) isn't settled, and came out 0.64 eV above the valence-band top and 0.02 eV below the conduction-band bottom. No positive state was found to be stable in the gap.", "Counting from the valence-band top, the study from r²SCAN's energies, in the same gap, has (0/−1) at 0.41 eV.", "At a charge of 0, it has 3 Ti at 1.94 to 2.17 Å and 3 Ni at 1.95 to 2.79 Å, where Bi had 4 Ni at 2.61 Å and 6 Ti at 2.94 to 3.04 Å (of which 3 Ti are now 3.35 to 4.00 Å away and 1 Ni is now 3.68 Å away), and lies 1.2 Å off the site, and one Ti atom has moved 0.9 Å towards the defect's site. At a charge of −1, with one unpaired electron and 66% of the atoms' spin on four Ti, it has 3 Ti at 1.92 to 2.14 Å and 2 Ni at 1.96 to 2.75 Å, where Bi had 4 Ni at 2.61 Å and 6 Ti at 2.94 to 3.04 Å (of which 3 Ti are now 3.37 to 4.04 Å away and 2 Ni are now 2.85 to 3.76 Å away), and lies 1.2 Å off the site, and one Ti atom has moved 0.9 Å towards the defect's site. At a charge of −2, with two unpaired electrons and 75% of the atoms' spin on seven Ti, it has 3 Ti at 1.91 to 2.11 Å and 2 Ni at 1.94 to 2.79 Å, where Bi had 4 Ni at 2.61 Å and 6 Ti at 2.94 to 3.04 Å (of which 3 Ti are now 3.36 to 4.07 Å away and 2 Ni are now 2.98 to 3.80 Å away), and lies 1.3 Å off the site, and one Ti atom has moved 1.0 Å towards the defect's site. At a charge of −3, with one unpaired electron and 69% of the atoms' spin on six Ti, it has 3 Ti at 1.89 to 2.04 Å and 1 Ni at 1.93 Å, where Bi had 4 Ni at 2.61 Å and 6 Ti at 2.94 to 3.04 Å (of which 3 Ti are now 3.39 to 4.18 Å away and 3 Ni are now 2.94 to 3.85 Å away), and lies 1.4 Å off the site, and one Ti atom has moved 1.1 Å towards the defect's site.", "At a charge of −2, HSE06 leaves a force of 0.7 eV/Å, net of any in the perfect cell, on an atom, so that state might gain up to some tenths of an eV by relaxing.", "That near the conduction-band bottom, and at so high a charge, (−1/−2) and (−2/−3) may not lie in the gap at all, given the error of the correction for the cell's size."]}, "run_times": {"this_property": ["Our DFT code, r²SCAN single point (12 atoms, 75 k-points): 6 s on 4 vCPUs (AMD EPYC).", "Our DFT code, HSE06 single point with band energies (12 atoms, 75 k-points, bands at 3 k-points): 64 s on 16 vCPUs (AMD EPYC).", "Our DFT code, r²SCAN single point with band energies (12 atoms, 5×5×5 k-mesh, bands at 4 k-points): 17 s on 4 vCPUs (Intel Xeon).", "Our DFT code, r²SCAN DFPT Γ-point phonons, permittivity and Born charges with their ground state (12 atoms, 200 k-points, further k-points of its own for the field's response): 92 s on 16 vCPUs (AMD EPYC).", "pydefect, finite-size charge corrections, 36 runs: 2 to 5 s each on 4 vCPUs, summing to 2.0 min.", "Our DFT code, HSE06 single point of the perfect supercell for the step to the valence-band top (60 atoms, 1 k-point): 39 s on 16 vCPUs (Intel Xeon).", "Our DFT code, HSE06 single point with band edges for the step to the valence-band top (12 atoms, 125 k-points): 46 s on 16 vCPUs (Intel Xeon).", "Its runs, timed or not, include those on the perfect crystal, and the semilocal search for the defect's structures."]}}